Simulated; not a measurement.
{"formula": "CaMnGe3", "space_group": "P6_3/mmc", "property": "Bader charges", "method": {"name": "r²SCAN, with Bader's analysis of the density", "program": "our DFT code", "known_error": "In our tests on over 100 crystals, our DFT code's and VASP's mean charges of an element differed by 0.01 e in the median, and by about 0.3 e at most, in perchlorates, where our DFT code's match a calculation with all the electrons."}, "notes": ["A Bader charge is not an oxidation state: in a salt it's usually smaller, and in an alloy it also counts how the atoms share the space.", "Our own script averages the atoms' charges, and gives any maximum of the density on a bond between two like atoms of a non-metal or metalloid to those atoms.", "Electrons between the atoms, as in an electride, count as an atom's unless the density has a maximum there.", "The remaining notes are on the crystal's structure and ground state.", "r²SCAN can give a metal moments that are too large, or that the real one lacks, and can choose the wrong order."], "values": {"mean_charges_e": {"Ca": 1.38, "Mn": 0.48, "Ge": -0.62}, "mean_basin_volumes_Å3": {"Ca": 13.4, "Mn": 12.3, "Ge": 22.4}}, "structure": {"cell": {"a": 6.088, "c": 5.796}, "sites": [["Ca", "2c", "1/3", "2/3", 0.25], ["Mn", "2a", 0, 0, 0], ["Ge", "6h", 0.8055, 0.611, 0.25]], "relaxed_in": "r²SCAN", "starting_structure": "a calculated one from the Alexandria database"}, "ground_state": {"method": "r²SCAN", "program": "our DFT code", "energy_above_hull_meV_per_atom": 85, "magnetic_order": "ferromagnetic"}, "run_times": {"this_property": ["Our DFT code, r²SCAN single point with Bader charges (10 atoms, 576 k-points, spin-polarised): 68 s on 4 vCPUs (AMD EPYC)."]}}